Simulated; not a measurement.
{"formula": "Hg3VS2F6", "space_group": "C2/m", "property": "effective masses", "method": {"name": "r²SCAN+U+rVV10 without spin–orbit coupling or phonons, as the bare bands' conductivity masses, averaged over each edge's carriers at 300 K", "program": "The DFT code and BoltzTraP2 26.3.1"}, "notes": ["A carrier's mass is the harmonic mean over directions.", "The distance to the next band is the least at one k-point, among the states within 0.1 eV of the edge.", "A density-of-states mass is that of one band with both spins which would hold as many carriers.", "The moments are held in their order, which a real crystal may have lost at 300 K. Another order, even of nearly the same energy, can halve or double a heavy mass.", "Values are capped at 50 mₑ. A heavier mass is only rough, and the interpolation's noise can make it far too light.", "These masses can depend strongly on the U, and with the same U two codes differed by a quarter in one of our tests. Real carriers in such a crystal may hop as small polarons, which are left out.", "Coordinates of k are in the reciprocal axes of the conventional cell.", "The remaining notes are on the crystal's structure and ground state.", "In our tests on five chlorides and bromides, the gap in r²SCAN with a U was up to 1.5 eV too narrow. We have tested no fluoride, whose gap may be several eV too narrow.", "r²SCAN+U+rVV10 can choose the wrong magnetic order, or give one to a crystal that really has none.", "A U can give moments to a compound with one d electron that really has none, as it does the metal SrVO₃, and VO₂, whose ions really pair.", "With a U, an order of the d orbitals can distort a crystal far more than it really does."], "caution": "Some of these results are doubtful; see the notes after them.", "values": {"electron_mass_mₑ": 6.0, "electron_masses_by_direction_mₑ": {"along b": 4.0, "at 3° from c": 6.7, "at 3° from the normal to the bc plane": 11}, "electron_mass_within_layers_mₑ": 5.6, "electron_density_of_states_mass_mₑ": 4.9, "effective_density_of_conduction_states_at_300_K_per_cm3": 2.7e+20, "conduction_bottom_at": "near k = (0, 0.38, 0.5)", "distance_to_the_next_conduction_band_of_its_spin_eV": 0.02, "distance_to_the_conduction_bottom_of_the_other_spin_eV": 0.66, "hole_mass_mₑ": 5.0, "hole_masses_by_direction_mₑ": {"along b": 2.2, "at 22° from [101]": 7.3, "at 23° from c": "over 50"}, "hole_mass_within_layers_mₑ": 3.4, "hole_density_of_states_mass_mₑ": 4.8, "effective_density_of_valence_states_at_300_K_per_cm3": 2.7e+20, "valence_top_at": "Γ", "distance_to_the_next_valence_band_of_its_spin_eV": 1.22, "distance_to_the_valence_top_of_the_other_spin_eV": 1.24}, "structure": {"cell": {"a": 12.668, "b": 7.447, "c": 4.634, "beta": 110.16}, "sites": [["Hg", "2a", 0, 0, 0], ["Hg", "4f", 0.25, 0.25, 0.5], ["V", "2b", 0, 0.5, 0], ["S", "4i", 0.1364, 0, 0.5131], ["F", "4i", 0.4136, 0, 0.6006], ["F", "8j", 0.0937, 0.3184, 0.9389]], "relaxed_in": "r²SCAN+U+rVV10 (U = 1 eV on V)", "starting_structure": "a calculated one, made by putting other elements into a structure from the Materials Project or the Crystallography Open Database and relaxing it with the learned potential PET-OMat"}, "ground_state": {"method": "r²SCAN+U+rVV10", "program": "dft", "energy_above_hull_meV_per_atom": 0, "magnetic_order": "ferromagnetic", "kind_of_order_is_decided_in_this_method": false}, "notes_on_the_results": {"notes": ["Holes, whose edge lies at Γ: 2.20 mₑ along b, 7.26 at 22° from [101] and 100 at 23° from c, with a harmonic mean of 4.98. Within the layers the mass runs from 2.20 mₑ along b to 7.27 at 21° from [101], with a harmonic mean of 3.38. Their density-of-states mass, that of one band with both spins which would hold as many carriers as all their valleys do, is 4.82 mₑ. At the edge's own wavevector, the next band of its spin lies 1.52 eV lower. Among the states within 0.1 eV of the edge, that vertical distance falls to about 1.22 eV. The other spin's edge lies about 1.24 eV lower.", "The gap of these bands, 1.31 eV, is well under HSE06's, 3.06, but HSE06 can overstate the gaps of such compounds, so either may be the nearer.", "The remaining notes are on the crystal's structure and ground state.", "The crystal's relaxation moved far from the starting structure.", "The crystal's relaxation began in space group R-3m with 12 atoms in the primitive cell, and didn't keep that symmetry.", "The magnetic order is undecided, since the lowest states are too close to rank with confidence."], "on_the_method": {"known_error": "We have no test on magnets or on bands as narrow as its electrons' and holes', whose masses depend strongly on the functional and the U, and whose real carriers often hop as small polarons."}}, "run_times": {"this_property": ["r²SCAN+U+rVV10 single point with band energies, 5 runs (12 atoms, 192 k-points, spin-polarised): from 10 s (bands at 1 k-point) to 64 s (bands at 320 k-points) on 16 vCPUs, summing to 2.5 min.", "BoltzTraP2, band interpolation and Boltzmann transport (12 atoms, 3 bands, 343 irreducible k-points): 5 s on 4 vCPUs (Intel Xeon).", "Together these used 41 vCPU-minutes."]}}